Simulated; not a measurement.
{"formula": "Sr5Al2F16", "space_group": "Ccce", "property": "spin–orbit splittings at the band edges", "method": {"name": "r²SCAN with spin–orbit coupling", "program": "dft", "known_error": "In our tests on 11 semiconductors with no atom heavier than tellurium, r²SCAN's split-off energies were typically 5% under the measured ones (in Carrier and Wei, arXiv:cond-mat/0403409), while its gaps are usually too narrow, and its spin splittings have had only one test against measurement (Sakano et al., arXiv:1205.3005)."}, "notes": ["The bands, and so the gap, were made self-consistent with spin–orbit coupling, with no atom moved.", "The crystal has an inversion, which with time reversal keeps every level twofold, so no band's spins are split.", "The remaining notes are on the crystal's structure and ground state.", "The gap of a halide in r²SCAN is typically 25 to 35% too narrow, by our tests."], "values": {"r²SCAN_gap_without_the_coupling_eV": 7.93, "r²SCAN_gap_with_the_coupling_eV": 7.93, "valence_top_at": "Γ", "conduction_bottom_at": "Γ", "valence_spin_splitting_meV": 0, "valence_spin_splitting_coefficient_α_eV_Å": 0, "conduction_spin_splitting_meV": 0, "conduction_spin_splitting_coefficient_α_eV_Å": 0}, "structure": {"origin_choice": 2, "cell": {"a": 7.458, "b": 12.485, "c": 14.089}, "sites": [["Sr", "4a", 0, 0.25, 0.25], ["Sr", "8g", 0, 0.25, 0.5332], ["Sr", "8h", 0.25, 0, 0.1223], ["Al", "8h", 0.25, 0, 0.3711], ["F", "16i", 0.0494, 0.0838, 0.8715], ["F", "16i", 0.148, 0.081, 0.4623], ["F", "16i", 0.164, 0.0841, 0.2792], ["F", "16i", 0.1906, 0.1979, 0.1038]], "relaxed_in": "r²SCAN", "starting_structure": "a measured one from the Crystallography Open Database"}, "ground_state": {"method": "r²SCAN", "program": "dft", "energy_above_hull_meV_per_atom": 0, "magnetic_order": "none"}, "notes_on_the_results": {"notes": ["Without the coupling, neither edge is a threefold level that lies clear of the other bands, so no split-off energy is given."]}, "run_times": {"this_property": ["r²SCAN+SOC single point with band energies (46 atoms, 18 k-points, with a search for the band edges): 46 min on 16 vCPUs (AMD EPYC)."]}}